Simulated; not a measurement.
{"formula": "Rb2Li2ThS4", "space_group": "C2/m", "property": "electric field gradients and quadrupole couplings", "method": {"name": "r²SCAN+rVV10", "program": "dft", "known_error": "In our tests on 74 crystals, 83 quadrupole couplings of various elements lay typically 10% from the measured ones, and within 25% four times in five, though small ones can be far off."}, "notes": ["The gradients are for atoms at rest. Vzz is the tensor's principal value of largest size. A coupling is the size of eQVzz/h, for the isotope's tabulated quadrupole moment Q (Stone, IAEA, INDC(NDS)-0833, 2021). A site's number counts its element's sites in the structure's order.", "Spin–orbit coupling is left out, which can move the gradients at and beside Th. In our tests it moved some heavy elements' by next to nothing, and Bi's in Bi₂Se₃ by over half.", "We haven't compared a gradient at Th with measurement, so the known error doesn't cover it.", "The remaining notes are on the crystal's structure and ground state.", "The gap in r²SCAN+rVV10 is typically 20 to 30% too narrow, by our tests."], "caution": "Some of these results are doubtful; see the notes after them.", "structure": {"cell": {"a": 15.078, "b": 4.173, "c": 7.663, "beta": 109.94}, "sites": [["Rb", "4i", 0.1393, 0, 0.5639], ["Li", "4i", 0.3166, 0, 0.0122], ["Th", "2a", 0, 0, 0], ["S", "4i", 0.1953, 0, 0.1599], ["S", "4i", 0.4808, 0, 0.23]], "relaxed_in": "r²SCAN+rVV10", "starting_structure": "a calculated one from the Alexandria database"}, "values": {"sites": {"Rb": {"Vzz_1e21_V_per_m2": -1.82, "asymmetry": 0.22, "isotope": "87Rb", "quadrupole_coupling_size_MHz": 5.88, "highest_NQR_line_MHz": 2.96}, "Li": {"Vzz_1e21_V_per_m2": 0.046, "asymmetry": 0.97, "isotope": "7Li", "quadrupole_coupling_size_MHz": 0.045, "highest_NQR_line_MHz": 0.026}, "Th": {"Vzz_1e21_V_per_m2": 20.2, "asymmetry": 0.12, "isotope": "229Th", "quadrupole_coupling_size_MHz": 1519, "highest_NQR_line_MHz": 454}, "S1": {"Vzz_1e21_V_per_m2": 1.33, "asymmetry": 0.92, "isotope": "33S", "quadrupole_coupling_size_MHz": 2.23, "highest_NQR_line_MHz": 1.26}, "S2": {"Vzz_1e21_V_per_m2": -0.61, "asymmetry": 0.54, "isotope": "33S", "quadrupole_coupling_size_MHz": 1.03, "highest_NQR_line_MHz": 0.537}}}, "ground_state": {"method": "r²SCAN+rVV10", "program": "dft", "energy_above_hull_meV_per_atom": 0, "magnetic_order": "none"}, "notes_on_the_results": {"notes": ["Where the asymmetry is near 1, Vzz's sign and axis say little."]}, "run_times": {"this_property": ["r²SCAN+rVV10 single point with electric field gradients (9 atoms, 200 k-points): 7 s on 16 vCPUs (AMD EPYC)."]}}